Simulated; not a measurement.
{"formula": "Sc4MgAgGa2", "space_group": "R-3m", "property": "Bader charges", "method": {"name": "r²SCAN, with Bader's analysis of the density", "program": "our DFT code", "known_error": "In our tests on over 100 crystals, our DFT code's and VASP's mean charges of an element differed by 0.01 e in the median, and by about 0.3 e at most, in perchlorates, where our DFT code's match a calculation with all the electrons."}, "notes": ["Sites are numbered by element in the order of the structure's list, and are given only where an element's atoms differ by 0.05 e or more.", "A Bader charge is not an oxidation state: in a salt it's usually smaller, and in an alloy it also counts how the atoms share the space.", "Our own script averages the atoms' charges, and gives any maximum of the density on a bond between two like atoms of a non-metal or metalloid to those atoms.", "Electrons between the atoms, as in an electride, count as an atom's unless the density has a maximum there."], "values": {"mean_charges_e": {"Sc": 1.37, "Mg": 1.07, "Ag": -1.62, "Ga": -2.46}, "charges_of_unlike_sites_e": {"Sc1": 1.43, "Sc2": 1.31}, "mean_basin_volumes_Å3": {"Sc": 13.0, "Mg": 9.7, "Ag": 27.6, "Ga": 34.5}}, "structure": {"cell": {"a": 4.816, "c": 23.671}, "sites": [["Sc", "6c", 0, 0, 0.1288], ["Sc", "6c", 0, 0, 0.3795], ["Mg", "3a", 0, 0, 0], ["Ag", "3b", 0, 0, 0.5], ["Ga", "6c", 0, 0, 0.2552]], "relaxed_in": "r²SCAN", "starting_structure": "a calculated one from the Alexandria database"}, "ground_state": {"method": "r²SCAN", "program": "our DFT code", "energy_above_hull_meV_per_atom": 34, "magnetic_order": "none"}, "run_times": {"this_property": ["Our DFT code, r²SCAN single point with Bader charges (8 atoms, 500 k-points): 17 s on 4 vCPUs (AMD EPYC)."]}}